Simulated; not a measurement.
{"formula": "Sr2SiO3Cl2", "space_group": "I4/m", "property": "relaxed structure and formation energy", "method": {"name": "r²SCAN", "program": "dft", "known_error": "On oxides and halides in our tests, it missed measured formation enthalpies by 0.07 eV per atom and volumes by 1% on average. Its competing phases and elements may have used any of our builds. Put on one zero, their energies agreed within 0.13 meV per atom in nine of ten, but about one magnetic run in fifty ended in another state."}, "notes": ["A learned potential took the relaxation's first steps, and DFT finished it. No distortion of lower symmetry was looked for, except any that an order of spins or orbitals brings, so the crystal may be unstable against one.", "The hull is built from a list of measured and predicted phases of these elements, in the same method. Most of those were relaxed by a learned potential and then loosely by DFT, which in a few left the potential's cell as it was.", "A label such as O1 counts that element's sites, in the structure's order.", "Our list of phases has no other structure of this formula, so none was compared.", "The gap in r²SCAN is typically 20 to 30% too narrow, by our tests."], "structure": {"cell": {"a": 11.207, "c": 9.528}, "sites": [["Sr", "16i", 0.0823, 0.2512, 0.2304], ["Si", "8h", 0.3179, 0.4044, 0], ["O", "8h", 0.3366, 0.5508, 0], ["O", "16i", 0.1281, 0.7549, 0.3538], ["Cl", "4d", 0, 0.5, 0.25], ["Cl", "4e", 0, 0, 0.2029], ["Cl", "8h", 0.1, 0.7453, 0]], "relaxed_in": "r²SCAN", "before_relaxation": {"source": "a calculated one from the Materials Project", "space_group": "I4/m", "cell": {"a": 11.295, "c": 9.671}, "sites": [["Sr", "16i", 0.0814, 0.251, 0.2299], ["Si", "8h", 0.3179, 0.4035, 0], ["O", "8h", 0.3359, 0.5503, 0], ["O", "16i", 0.1293, 0.7551, 0.3543], ["Cl", "4d", 0, 0.5, 0.25], ["Cl", "4e", 0, 0, 0.201], ["Cl", "8h", 0.0964, 0.7449, 0]]}}, "values": {"formation_energy_eV_per_atom": -3.129, "energy_above_hull_meV_per_atom": 0, "cohesive_energy_eV_per_atom": 5.55, "band_gap_eV": 5.88, "gap_is_direct": false, "least_direct_gap_eV": 5.9, "density_g_per_cm3": 3.58, "volume_Å3_per_atom": 18.7, "magnetic_order": "none", "dimensions_of_bonding": 3, "is_polar": false, "nearest_neighbours_Å": {"Si–O": 1.6, "Sr–O": 2.49, "Sr–Cl": 2.94}, "neighbours": {"Sr": "4 O at 2.49 to 2.77 Å, 5 Cl (3 at 2.94 to 3.00 and 2 at 3.38 to 3.57 Å) and 2 Si at 3.30 and 3.34 Å", "Si": "4 O (2 at 1.60 and 2 at 1.66 Å) [SiO₄ tetrahedron, angles 106 to 121°]", "O1": "2 Si at 1.66 Å (160° apart) and 2 Sr at 2.77 Å", "O2": "1 Si at 1.60 Å and 3 Sr (1 at 2.49, 1 at 2.57 and 1 at 2.64 Å)", "Cl1": "4 Sr at 2.94 Å", "Cl2": "4 Sr at 2.97 Å", "Cl3": "6 Sr (2 at 3.00, 2 at 3.38 and 2 at 3.57 Å, the nearest two 94° apart)"}, "shortest_distances_of_other_pairs_Å": {"Si–Si": 3.26, "Sr–Sr": 3.78}, "lowest_mixture_of_other_formulas": [{"formula": "SrSiO3", "space_group": "C2/c", "share_of_atoms": 0.625, "formation_energy_eV_per_atom": -3.271, "structure_is_from": "the Materials Project"}, {"formula": "SrCl2", "space_group": "Fm-3m", "share_of_atoms": 0.375, "formation_energy_eV_per_atom": -2.853, "structure_is_from": "the Materials Project"}], "energy_above_that_mixture_meV_per_atom": -15}, "notes_on_the_results": {"notes": ["Its formula gives only the ratio of its atoms. Judged by their distances, some form Si4O12 groups.", "Through its 4 O and 5 Cl, Sr shares faces with 5 Sr, edges with 2 Sr and 2 Si, and corners with 8 Sr and 1 Si. Through its 4 O, Si shares edges with 4 Sr, and corners with 2 Sr and 2 Si (Si–O–Si 160°).", "The formation energy is relative to fcc Sr (ferromagnetic in r²SCAN, unlike the real metal; the moments lower that metal by about 8 meV per Sr atom), diamond Si, O₂ molecules and Cl₂ molecules.", "The relaxed crystal is itself among the listed phases, one from the Materials Project, and the Materials Project or the COD lists a sample in its space group.", "No moments survive from a start with parallel spins.", "The band gap is indirect, from the zone-boundary point k = (0.5, 0.5, 0) to Γ. The least direct gap lies at Γ. Here k is in the reciprocal axes of the conventional cell."]}, "run_times": {"relaxation_and_ground_state": ["The learned potential PET-MAD, first guess at the structure, which DFT may not use (32 atoms): 13 s on 4 vCPUs (Intel Xeon).", "r²SCAN single point, 2 runs (32 atoms): 11 s (3×3×3 k-mesh, spin-polarised) and 12 s (4×4×4 k-mesh) on 16 vCPUs (AMD EPYC).", "r²SCAN relaxation (32 atoms, 3×3×3 k-mesh, 4 steps): 10 s on 16 vCPUs (AMD EPYC).", "r²SCAN single point with band energies, 2 runs (32 atoms, 3×3×3 k-mesh): 9 s (bands at 9 k-points) and 15 s (bands at 27 k-points) on 16 vCPUs (AMD EPYC).", "Together these used 16 vCPU-minutes."]}}